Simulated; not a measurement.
{"formula": "Mg2RhAl", "space_group": "P4mm", "property": "relaxed structure and formation energy", "method": {"name": "r²SCAN", "program": "dft", "known_error": "On alloys and other crystals with few anions or none in our tests, it missed measured formation enthalpies by 0.05 eV per atom and volumes by 1.5% on average. Its competing phases and elements may have used any of our builds. Put on one zero, their energies agreed within 0.13 meV per atom in nine of ten, but about one magnetic run in fifty ended in another state."}, "notes": ["A learned potential took the relaxation's first steps, and DFT finished it. No distortion of lower symmetry was looked for, except any that an order of spins or orbitals brings, so the crystal may be unstable against one.", "The hull is built from a list of measured and predicted phases of these elements, in the same method. Most of those were relaxed by a learned potential and then loosely by DFT, which in a few left the potential's cell as it was.", "In our tests the cohesive energies of 22 transition metals missed by 0.4 eV per atom on average, and a compound carries its elements' errors in proportion.", "The states at the Fermi level are averaged over about 0.1 eV.", "A label such as Mg1 counts that element's sites, in the structure's order.", "The formation energy is relative to hcp Mg, fcc Rh and fcc Al.", "Our list of phases has no other structure of this formula, so none was compared."], "values": {"formation_energy_eV_per_atom": -0.48, "energy_above_hull_meV_per_atom": 103, "cohesive_energy_eV_per_atom": 3.59, "band_gap_eV": 0.0, "states_at_fermi_level_per_eV_per_atom": 0.35, "unenhanced_sommerfeld_coefficient_mJ_per_K2_per_mol_of_atoms": 0.83, "density_g_per_cm3": 4.32, "volume_Å3_per_atom": 17.14, "magnetic_order": "none", "dimensions_of_bonding": 3, "is_polar": true, "nearest_neighbours_Å": {"Rh–Al": 2.5, "Mg–Rh": 2.77, "Mg–Al": 2.86}, "neighbours": {"Mg1": "4 Al at 2.93 Å, 1 Rh at 3.12 Å and 8 Mg (4 at 3.12 and 4 at 3.15 Å)", "Mg2": "4 Rh at 2.77 Å, 1 Al at 2.86 Å and 8 Mg (4 at 3.12 and 4 at 3.15 Å)", "Rh": "4 Al at 2.50 Å, 5 Mg (4 at 2.77 and 1 at 3.12 Å) and 4 Rh at 3.12 Å", "Al": "4 Rh at 2.50 Å and 5 Mg (1 at 2.86 and 4 at 2.93 Å)"}, "shortest_distances_of_other_pairs_Å": {"Al–Al": 3.12}, "lowest_mixture_of_other_formulas": [{"formula": "RhAl", "space_group": "Pm-3m", "share_of_atoms": 0.5, "formation_energy_eV_per_atom": -1.167, "structure_is_from": "the Materials Project"}, {"formula": "Mg", "share_of_atoms": 0.5}], "energy_above_that_mixture_meV_per_atom": 103}, "structure": {"cell": {"a": 3.12, "c": 7.044}, "sites": [["Mg", "1a", 0, 0, 0], ["Mg", "1b", 0.5, 0.5, 0.3195], ["Rh", "1a", 0, 0, 0.5576], ["Al", "1b", 0.5, 0.5, 0.726]], "relaxed_in": "r²SCAN", "before_relaxation": {"source": "a calculated one from the Alexandria database", "space_group": "P4mm", "cell": {"a": 3.164, "c": 6.95}, "sites": [["Mg", "1a", 0, 0, 0], ["Mg", "1b", 0.5, 0.5, 0.3153], ["Rh", "1a", 0, 0, 0.5569], ["Al", "1b", 0.5, 0.5, 0.7278]]}}, "notes_on_the_results": {"notes": ["No lower state came from starting with parallel or opposed spins."]}, "run_times": {"relaxation_and_ground_state": ["The learned potential PET-MAD, first guess at the structure, which DFT may not use (4 atoms): 19 s on 4 vCPUs (AMD EPYC).", "r²SCAN single point, 9 runs: from 6 s (4 atoms, 486 k-points, light settings) to 17 s (8 atoms, 256 k-points, spin-polarised, light settings) on 4 vCPUs (Intel Xeon), summing to 98 s.", "r²SCAN relaxation (4 atoms, 576 k-points, 6 steps): 14 s on 4 vCPUs (Intel Xeon).", "r²SCAN relaxation (4 atoms, 3,072 k-points, 6 steps): 17 s on 16 vCPUs (Intel Xeon).", "r²SCAN single point with band energies (4 atoms, 648 k-points, bands at 286 k-points): 13 s on 4 vCPUs (Intel Xeon).", "Together these used 14 vCPU-minutes."]}}